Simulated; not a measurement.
{"formula": "ScCo6Sn6", "space_group": "P6/mmm", "property": "Bader charges", "method": {"name": "r²SCAN, with Bader's analysis of the density", "program": "our DFT code", "known_error": "In our tests on over 100 crystals, our DFT code's and VASP's mean charges of an element differed by 0.01 e in the median, and by about 0.3 e at most, in perchlorates, where our DFT code's match a calculation with all the electrons."}, "notes": ["Sites are numbered by element in the order of the structure's list, and are given only where an element's atoms differ by 0.05 e or more.", "A Bader charge is not an oxidation state: in a salt it's usually smaller, and in an alloy it also counts how the atoms share the space.", "Our own script averages the atoms' charges, and gives any maximum of the density on a bond between two like atoms of a non-metal or metalloid to those atoms.", "Electrons between the atoms, as in an electride, count as an atom's unless the density has a maximum there.", "The values leave out spin–orbit coupling.", "The remaining notes are on the crystal's structure and ground state.", "r²SCAN puts the magnetic metals Cr, Fe and Co too low in energy beside many of their compounds, so one that has been made can seem unstable, most of all where that element is among its competing phases. r²SCAN puts grey tin, the reference for Sn, about 0.1 eV per atom too far below white tin, the metal (against the real difference in Mehl et al., arXiv:2010.07168). So a metal's formation energy can be about 0.1 eV too high for each Sn atom, as our fit to measured intermetallics also finds, with a wide scatter. That changes its energy above the hull only where elemental Sn is a competing phase.", "r²SCAN can give a metal moments that are too large, or that the real one lacks, and can choose the wrong order."], "values": {"mean_charges_e": {"Sc": 1.46, "Co": -0.21, "Sn": -0.03}, "charges_of_unlike_sites_e": {"Sn1": -0.22, "Sn2": 0.25, "Sn3": -0.12}, "mean_basin_volumes_Å3": {"Sc": 11.8, "Co": 13.3, "Sn": 20.1}}, "structure": {"cell": {"a": 5.346, "c": 8.567}, "sites": [["Sc", "1a", 0, 0, 0], ["Co", "6i", 0.5, 0, 0.2477], ["Sn", "2c", "1/3", "2/3", 0], ["Sn", "2d", "1/3", "2/3", 0.5], ["Sn", "2e", 0, 0, 0.3313]], "relaxed_in": "r²SCAN", "starting_structure": "a guess, made by putting other elements into another crystal's structure, and relaxing or resizing it with learned potentials"}, "ground_state": {"method": "r²SCAN", "program": "our DFT code", "energy_above_hull_meV_per_atom": 90, "magnetic_order": "antiferromagnetic"}, "run_times": {"this_property": ["Our DFT code, r²SCAN single point with Bader charges (26 atoms, 243 k-points, spin-polarised): 1.9 min on 16 vCPUs (Intel Xeon)."]}}